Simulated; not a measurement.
{"formula": "TiNb5Sn2", "space_group": "P-4m2", "property": "altermagnetism and spin splitting", "method": {"name": "r²SCAN", "program": "dft", "known_error": "Its classing of a given order agreed with a second analysis for all 137 antiferromagnets in our tests, so it is as sure as the calculated order and structure."}, "notes": ["The values leave out spin–orbit coupling."], "caution": "The crystal's structure or ground state is in some doubt; see the notes after the results.", "structure": {"cell": {"a": 5.273, "c": 5.336}, "sites": [["Ti", "1a", 0, 0, 0], ["Nb", "1d", 0, 0, 0.5], ["Nb", "4k", 0.246, 0.5, 0.2584], ["Sn", "2g", 0, 0.5, 0.7574]], "relaxed_in": "r²SCAN", "starting_structure": "a calculated one from the Open Quantum Materials Database"}, "values": {"is_altermagnet": false, "largest_spin_moment_within_a_sphere_μB": 0.37}, "ground_state": {"method": "r²SCAN", "program": "dft", "energy_above_hull_meV_per_atom": 23, "magnetic_order": "antiferromagnetic"}, "notes_on_the_results": {"notes": ["In the calculated order, spins are opposed in all of the Ti–Ti pairs at 5.27 Å and in all at 5.34 Å. The real crystal's pattern can be another.", "It isn't an altermagnet, since a translation takes one spin's atoms to the other's, which makes the two spins' bands the same at every k-point. None of the orders that were searched is one.", "The remaining notes are on the crystal's structure and ground state.", "DFT often gives a metal weak moments that the real one lacks, so this one's may not be real."]}}